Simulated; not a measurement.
{"material": "amorphous SiO₂/largely crystalline HfO₂ with an oxide layer of 50% Mg and 50% Sr", "family": "dipole layers between amorphous silica and largely crystalline hafnia", "design": {"dopant": "Mg", "codopant": "Sr", "share": 50}, "added_cations_1e14_per_cm2": {"Mg": 3.63, "Sr": 3.63}, "method": "Learned potentials made this structure. NEP89 quenched the two films, and PET-MAD relaxed them, and then, with every mass set to 25 u, melted the middle of the stack at 5000 K, held it at 3200 K for 4.5 ps, cooled it to 1400 K in 9 ps and then to 100 K, and relaxed it. r²SCAN at 500 eV (PAW, Γ point, dipole correction) then relaxed it for up to 12 steps, towards 0.12 eV/Å. Atoms tagged 0 stayed where the potentials put them, and those tagged 2 moved as one body. The undoped stacks' and crystalline oxides' values were calculated beforehand in the DFT code, with the same PAW files. A threshold shift is the vacuum step of a blank, which is the same stack with a layer of HfO₂, less this stack's.", "check_against_measurements": "This method missed its check: for six elements, differences between mean shifts were 0.32 V off, where 0.25 was allowed and predicting no change gives 0.44. That supports a large change's direction, and not its size. The other quantities are unchecked. Measured with Sr alone, in other stacks: the most negative of five caps of unknown dose (Kirsch et al., Applied Physics Letters, 2008), whose shifts were 0.25 to 0.6 V in size (Sivasubramani et al., VLSI Symposium 2007).", "limits": "There is no silicon channel, gate metal or fixed charge, and the layer was put at the interface by hand. The potentials have no explicit long-range electrostatics. PET-MAD's energies favour large dipoles more than r²SCAN's do, so it probably exaggerates differences between layers. The slab's free faces can set its gap. The melt's height is fixed by an assumed volume for each oxide, which the added thickness mostly repeats.", "note": "This is one small glass. Its step scatters from glass to glass by 0.6 to 1.2 V, depending on the layer, so only the mean of many is a prediction. A state's shares are as the DFT code divides it among the atoms, and another division would give other shares.", "zero_of_the_shifts": "The blank only adds HfO₂ to HfO₂, which should shift nothing, yet its vacuum step lies 0.26 ± 0.05 V from that of the stack with no layer, for an unknown cause. So the zero of these shifts is unsure by about that much, and those from the blank were mostly more negative than the measured ones.", "threshold_shift_of_all_cells_V": {"mean": -0.717, "standard_error": 0.08, "cells": 128, "mean_from_the_stack_with_no_layer": -0.452}, "r2SCAN": {"vacuum_step_hafnia_less_silica_eV": -0.331, "slab_gap_eV": 3.878, "highest_filled_state_shares": {"O": 0.95, "Si": 0.0, "Hf": 0.04, "Mg": 0.0, "Sr": 0.01}, "lowest_empty_state_shares": {"O": 0.66, "Si": 0.23, "Hf": 0.02, "Mg": 0.04, "Sr": 0.05}, "threshold_shift_V": -0.465, "largest_force_left_eV_per_angstrom": 0.362, "dopants": {"Mg": {"effective_coordination_number": 4.08, "oxygen_bond_angstrom": 2.042, "share_of_its_oxygens_on_Si": 0.71, "share_of_its_oxygens_on_Hf": 0.36}, "Sr": {"effective_coordination_number": 5.18, "oxygen_bond_angstrom": 2.556, "share_of_its_oxygens_on_Si": 0.4, "share_of_its_oxygens_on_Hf": 0.7}}, "Si_O_Si_bridges": 40, "oxygens_on_one_Si": 15, "O_O_bonds": 0}, "structure_from_the_learned_potentials": {"cell_angstrom": [10.5, 10.5, 28.0], "elements": "O Si O O Si O O O Si O O O Si Si O O Si O O Si Si Si O O O O O O O Si Si O O Si O Si Si O Si O O O O O O O Si O O Si O Si O Si O Si O O O Si O O O Si O O Si Si O O O O O O Hf O O Hf O Hf O Hf O O Hf O O O O O O Hf O O Hf Hf O O Hf O Hf O O O O O O Hf Hf Hf O Hf O Hf Hf O Hf O O O O Hf O O O Hf Hf O O Hf O O O Hf O O Hf O O O Hf O O O Mg Sr O Sr O O O Mg Sr O O O Mg O Mg Sr", "tags": "1110100111100111100000000110110111001101000010001111101001101001000010112221222212112121221121211111221121111122211211221122122112221211122212211111111111111111", "positions_angstrom": [[8.998, 10.482, 11.507], [8.563, 8.936, 11.811], [5.219, 5.309, 9.284], [5.727, 4.44, 7.139], [2.544, 7.064, 13.71], [9.86, 3.636, 5.739], [4.069, 10.345, 7.478], [6.87, 6.729, 8.552], [0.554, 3.149, 10.943], [6.902, 3.784, 9.557], [3.761, 6.067, 13.684], [3.89, 1.062, 5.135], [5.192, 7.603, 5.923], [5.65, 4.482, 10.707], [0.814, 4.401, 9.809], [2.956, 6.182, 9.132], [1.362, 5.88, 9.22], [2.062, 2.992, 5.488], [9.553, 6.292, 5.897], [6.739, 4.906, 8.296], [4.602, 10.347, 5.932], [10.162, 10.208, 6.365], [0.714, 2.523, 7.675], [4.682, 3.587, 5.051], [3.867, 2.398, 7.394], [3.622, 10.146, 14.89], [1.186, 6.44, 13.029], [0.279, 1.008, 5.568], [8.708, 2.024, 8.825], [7.875, 8.017, 8.806], [3.622, 2.554, 5.774], [0.802, 6.883, 10.401], [6.423, 5.48, 11.68], [8.543, 2.218, 14.781], [6.201, 0.14, 6.1], [4.479, 6.776, 8.767], [0.03, 6.73, 11.909], [0.64, 1.721, 10.059], [4.22, 1.172, 8.42], [3.415, 1.002, 9.751], [7.399, 4.626, 5.163], [4.439, 8.884, 5.225], [8.222, 4.952, 7.61], [5.248, 6.187, 5.129], [5.887, 1.472, 8.702], [1.017, 6.368, 7.605], [5.783, 4.693, 5.546], [9.318, 7.638, 8.233], [7.316, 8.557, 12.769], [8.55, 1.5, 11.876], [2.798, 8.511, 12.902], [2.608, 10.042, 13.601], [10.005, 8.271, 12.076], [8.778, 4.847, 6.064], [8.092, 1.466, 13.404], [7.301, 9.563, 6.603], [8.658, 9.953, 5.824], [1.68, 3.132, 12.049], [9.339, 5.715, 12.067], [10.303, 7.266, 6.989], [7.209, 1.708, 10.975], [10.142, 0.188, 7.919], [4.367, 7.405, 7.294], [7.188, 2.084, 9.42], [7.586, 9.566, 8.205], [0.325, 8.695, 6.335], [10.347, 1.604, 8.686], [0.586, 2.57, 6.06], [8.879, 4.982, 17.126], [6.732, 8.081, 6.2], [7.89, 8.242, 10.412], [4.794, 7.829, 9.975], [8.789, 9.556, 20.934], [5.29, 6.833, 21.134], [1.791, 8.308, 22.52], [10.062, 8.161, 18.729], [3.532, 1.912, 22.943], [0.037, 0.471, 21.413], [5.283, 4.304, 20.937], [0.037, 5.72, 21.42], [5.104, 1.804, 17.89], [5.292, 8.307, 22.524], [3.866, 5.603, 19.251], [8.753, 10.145, 17.024], [7.038, 0.469, 21.421], [3.377, 0.392, 19.334], [7.036, 1.909, 22.948], [5.428, 4.797, 17.186], [0.04, 9.603, 22.887], [1.788, 6.833, 21.132], [7.224, 2.235, 15.742], [9.136, 4.03, 18.865], [1.786, 1.584, 21.128], [5.105, 10.009, 16.713], [8.784, 3.056, 22.524], [1.401, 8.72, 18.961], [2.39, 1.542, 16.701], [6.746, 5.694, 19.332], [5.257, 3.672, 18.856], [4.881, 7.185, 16.372], [1.784, 3.055, 22.521], [7.043, 9.603, 22.897], [0.318, 2.987, 18.62], [3.14, 3.209, 18.88], [3.539, 7.163, 22.943], [1.139, 10.331, 14.161], [4.158, 3.144, 15.122], [5.347, 6.798, 18.368], [4.279, 1.482, 16.083], [3.467, 8.612, 16.476], [0.036, 1.908, 22.944], [3.538, 5.72, 21.418], [8.789, 6.834, 21.133], [8.465, 9.387, 18.762], [1.83, 1.645, 18.623], [8.787, 1.586, 21.131], [1.904, 4.933, 18.564], [4.011, 8.488, 18.532], [3.542, 9.605, 22.895], [0.041, 7.161, 22.948], [7.074, 0.325, 19.364], [10.447, 10.068, 15.804], [5.295, 9.554, 20.938], [5.288, 1.582, 21.134], [7.278, 3.288, 18.432], [8.791, 8.307, 22.521], [7.037, 5.719, 21.422], [0.028, 5.484, 19.337], [9.563, 8.474, 15.214], [3.537, 0.47, 21.418], [7.027, 4.351, 22.898], [1.794, 9.554, 20.934], [6.742, 8.396, 18.338], [5.284, 3.057, 22.523], [0.36, 0.247, 19.275], [1.936, 6.997, 18.097], [5.254, 10.237, 18.696], [8.778, 4.306, 20.94], [7.042, 7.159, 22.949], [1.784, 4.304, 20.938], [7.276, 4.184, 16.3], [0.03, 4.351, 22.894], [3.533, 4.354, 22.895], [3.06, 0.447, 12.368], [6.229, 7.447, 11.39], [0.121, 6.635, 16.44], [8.793, 3.81, 14.534], [7.124, 8.61, 15.432], [4.694, 3.37, 11.164], [1.603, 4.671, 16.685], [6.711, 5.438, 14.837], [3.29, 2.112, 11.44], [2.766, 9.258, 10.538], [9.894, 1.532, 15.34], [1.544, 9.484, 17.086], [2.226, 7.567, 15.227], [4.708, 5.265, 15.177], [9.548, 2.782, 11.594], [7.907, 5.103, 13.238], [1.497, 3.15, 14.82]]}, "structure_after_r2SCAN": {"cell_angstrom": [10.5, 10.5, 28.0], "elements": "O Si O O Si O O O Si O O O Si Si O O Si O O Si Si Si O O O O O O O Si Si O O Si O Si Si O Si O O O O O O O Si O O Si O Si O Si O Si O O O Si O O O Si O O Si Si O O O O O O Hf O O Hf O Hf O Hf O O Hf O O O O O O Hf O O Hf Hf O O Hf O Hf O O O O O O Hf Hf Hf O Hf O Hf Hf O Hf O O O O Hf O O O Hf Hf O O Hf O O O Hf O O Hf O O O Hf O O O Mg Sr O Sr O O O Mg Sr O O O Mg O Mg Sr", "tags": "1110100111100111100000000110110111001101000010001111101001101001000010112221222212112121221121211111221121111122211211221122122112221211122212211111111111111111", "positions_angstrom": [[9.025, 10.415, 11.484], [8.547, 8.86, 11.771], [5.25, 5.317, 9.281], [5.727, 4.44, 7.139], [2.815, 7.399, 13.45], [9.86, 3.636, 5.739], [4.069, 10.345, 7.478], [6.857, 6.734, 8.498], [0.475, 3.26, 10.92], [6.915, 3.762, 9.543], [4.27, 6.758, 13.18], [3.89, 1.062, 5.135], [5.192, 7.603, 5.923], [5.716, 4.51, 10.683], [0.785, 4.439, 9.726], [2.993, 6.1, 9.05], [1.406, 5.878, 9.172], [2.062, 2.992, 5.488], [9.553, 6.292, 5.897], [6.739, 4.906, 8.296], [4.602, 10.347, 5.932], [10.162, 10.208, 6.365], [0.714, 2.523, 7.675], [4.682, 3.587, 5.051], [3.867, 2.398, 7.394], [3.795, 10.424, 14.652], [1.521, 6.558, 12.887], [0.279, 1.008, 5.568], [8.694, 2.005, 8.805], [7.862, 8.003, 8.813], [3.622, 2.554, 5.774], [0.92, 6.948, 10.321], [6.572, 5.48, 11.611], [8.67, 2.392, 14.668], [6.201, 0.14, 6.1], [4.479, 6.776, 8.767], [0.244, 6.732, 11.842], [0.616, 1.789, 10.063], [4.22, 1.172, 8.42], [3.297, 1.098, 9.66], [7.399, 4.626, 5.163], [4.439, 8.884, 5.225], [8.222, 4.952, 7.61], [5.248, 6.187, 5.129], [5.867, 1.446, 8.749], [1.017, 6.368, 7.605], [5.783, 4.693, 5.546], [9.318, 7.638, 8.233], [7.306, 8.563, 12.763], [8.592, 1.437, 11.86], [2.701, 8.859, 12.719], [2.732, 10.398, 13.415], [9.969, 8.14, 12.09], [8.778, 4.847, 6.064], [8.244, 1.41, 13.427], [7.301, 9.563, 6.603], [8.658, 9.953, 5.824], [1.644, 3.283, 11.986], [9.758, 5.507, 11.985], [10.303, 7.266, 6.989], [7.225, 1.664, 10.993], [10.142, 0.188, 7.919], [4.367, 7.405, 7.294], [7.192, 2.057, 9.44], [7.586, 9.566, 8.205], [0.325, 8.695, 6.335], [10.347, 1.604, 8.686], [0.586, 2.57, 6.06], [9.144, 5.337, 16.763], [6.732, 8.081, 6.2], [7.926, 8.2, 10.395], [4.718, 7.821, 9.986], [9.084, 10.045, 20.62], [5.585, 7.322, 20.819], [2.086, 8.796, 22.205], [10.356, 8.64, 18.404], [3.827, 2.4, 22.629], [0.332, 0.96, 21.099], [5.578, 4.793, 20.622], [0.332, 6.209, 21.106], [5.342, 2.257, 17.588], [5.587, 8.795, 22.209], [4.166, 6.058, 18.955], [8.933, 10.534, 16.72], [7.333, 0.958, 21.106], [3.652, 0.842, 19.023], [7.331, 2.398, 22.634], [5.694, 5.215, 16.928], [0.335, 10.091, 22.572], [2.083, 7.322, 20.817], [7.333, 2.5, 15.584], [9.408, 4.497, 18.562], [2.082, 2.072, 20.813], [5.374, 10.448, 16.41], [9.079, 3.545, 22.21], [1.705, 9.164, 18.678], [2.648, 1.982, 16.401], [7.108, 6.18, 19.02], [5.504, 4.1, 18.58], [5.254, 7.62, 16.096], [2.079, 3.544, 22.206], [7.338, 10.092, 22.582], [0.581, 3.436, 18.368], [3.411, 3.665, 18.6], [3.834, 7.652, 22.629], [1.3, 10.846, 13.959], [4.453, 3.594, 14.844], [5.664, 7.232, 18.096], [4.544, 1.912, 15.784], [3.757, 8.967, 16.221], [0.331, 2.397, 22.63], [3.833, 6.209, 21.104], [9.084, 7.322, 20.818], [8.734, 9.836, 18.491], [2.11, 2.107, 18.325], [9.082, 2.075, 20.817], [2.196, 5.388, 18.284], [4.316, 8.925, 18.248], [3.837, 10.094, 22.58], [0.336, 7.649, 22.633], [7.358, 0.799, 19.051], [10.7, 10.44, 15.635], [5.59, 10.042, 20.624], [5.583, 2.071, 20.82], [7.542, 3.736, 18.169], [9.086, 8.796, 22.207], [7.332, 6.207, 21.107], [0.302, 5.962, 19.0], [9.88, 8.852, 14.983], [3.832, 0.958, 21.103], [7.322, 4.84, 22.583], [2.089, 10.043, 20.619], [7.022, 8.859, 18.071], [5.579, 3.546, 22.208], [0.657, 0.694, 18.94], [2.25, 7.452, 17.791], [5.536, 10.695, 18.391], [9.073, 4.794, 20.625], [7.337, 7.648, 22.634], [2.079, 4.793, 20.623], [7.495, 4.514, 16.046], [0.325, 4.84, 22.58], [3.828, 4.843, 22.58], [3.289, 0.688, 12.175], [5.808, 7.352, 11.885], [0.375, 7.022, 16.215], [8.903, 3.948, 14.289], [7.368, 9.049, 15.261], [4.731, 3.451, 11.188], [1.865, 5.065, 16.426], [6.939, 5.717, 14.553], [3.227, 2.316, 11.266], [2.792, 9.37, 10.38], [10.085, 1.893, 15.255], [1.864, 9.878, 16.784], [2.648, 7.698, 15.014], [4.978, 5.653, 14.892], [9.498, 2.782, 11.555], [8.088, 5.204, 12.994], [1.523, 3.479, 14.623]]}, "run_times": ["melt and quench of 2 cells with the learned potential PET-MAD, 64 runs (160 atoms): 1,977 to 6,755 s each on 4 vCPUs (AMD EPYC, Intel Xeon).", "r²SCAN relaxation, 128 runs (160 atoms): 87 to 1,146 s each on 16 vCPUs (AMD EPYC, Intel Xeon).", "HSE06 single point, 4 runs (160 atoms): 406 to 487 s each on 16 vCPUs (AMD EPYC)."]}